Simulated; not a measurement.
{"formula": "K2Zr2O5", "space_group": "Pnna", "property": "relaxed structure and formation energy", "method": {"name": "r²SCAN", "program": "dft", "known_error": "On oxides and halides in our tests, it missed measured formation enthalpies by 0.07 eV per atom and volumes by 1% on average. Its competing phases and elements may have used any of our builds. Put on one zero, their energies agreed within 0.13 meV per atom in nine of ten, but about one magnetic run in fifty ended in another state."}, "notes": ["The hull is built from a list of measured and predicted phases of these elements, in the same method. Most of those were relaxed by a learned potential and then loosely by DFT, which in a few left the potential's cell as it was.", "In our tests the cohesive energies of 22 transition metals missed by 0.4 eV per atom on average, and a compound carries its elements' errors in proportion.", "A label such as O1 counts that element's sites, in the structure's order.", "The formation energy is relative to bcc K, ω-Zr (lower in r²SCAN than its usual form) and O₂ molecules.", "The gap in r²SCAN is typically 20 to 30% too narrow, by our tests."], "structure": {"cell": {"a": 5.854, "b": 10.799, "c": 8.725}, "sites": [["K", "8e", 0.0653, 0.1668, 0.0756], ["Zr", "8e", 0.0315, 0.0764, 0.6603], ["O", "4c", 0.25, 0, 0.2434], ["O", "4c", 0.25, 0, 0.8249], ["O", "4d", 0.4909, 0.25, 0.25], ["O", "8e", 0.1268, 0.6065, 0.949]], "relaxed_in": "r²SCAN", "before_relaxation": {"source": "a measured one from the Crystallography Open Database", "space_group": "Pnna", "cell": {"a": 5.85, "b": 10.79, "c": 8.76}, "sites": [["K", "8e", 0.062, 0.166, 0.077], ["Zr", "8e", 0.0303, 0.0763, 0.6603], ["O", "4c", 0.25, 0, 0.245], ["O", "4c", 0.25, 0, 0.823], ["O", "4d", 0.46, 0.25, 0.25], ["O", "8e", 0.136, 0.602, 0.946]]}}, "values": {"formation_energy_eV_per_atom": -3.067, "energy_above_hull_meV_per_atom": 13, "cohesive_energy_eV_per_atom": 6.1, "band_gap_eV": 4.53, "gap_is_direct": true, "least_direct_gap_eV": 4.53, "density_g_per_cm3": 4.1, "volume_Å3_per_atom": 15.32, "magnetic_order": "none", "dimensions_of_bonding": 3, "is_polar": false, "nearest_neighbours_Å": {"Zr–O": 2.03, "K–O": 2.56}, "neighbours": {"K": "7 O at 2.56 to 3.24 Å and 2 K at 3.21 Å [1 more O at 3.51 Å]", "Zr": "6 O at 2.03 to 2.26 Å [ZrO₆ octahedron, uneven bonds, angles 74 to 100°]", "O1": "2 Zr at 2.03 Å (131° apart) and 2 K at 2.56 Å", "O2": "2 Zr at 2.09 Å (93° apart) and 4 K (2 at 2.72 and 2 at 3.03 Å)", "O3": "2 Zr at 2.05 Å (167° apart) and 4 K (2 at 3.01 and 2 at 3.05 Å)", "O4": "3 Zr (1 at 2.09, 1 at 2.24 and 1 at 2.26 Å) and 2 K at 2.70 and 3.24 Å"}, "shortest_distances_of_other_pairs_Å": {"Zr–Zr": 3.04, "K–Zr": 3.46}, "lowest_mixture_of_other_formulas": [{"formula": "K4Zr5O12", "space_group": "P-3m1", "share_of_atoms": 0.778, "formation_energy_eV_per_atom": -3.19, "structure_is_from": "the Materials Project"}, {"formula": "K2ZrO3", "space_group": "P6_3/mcm", "share_of_atoms": 0.222, "formation_energy_eV_per_atom": -2.694, "structure_is_by_analogy": true}], "energy_above_that_mixture_meV_per_atom": 13}, "measured": ["Measured at an unlisted temperature: a = 5.850 Å, b = 10.790 Å and c = 8.760 Å (Gatehouse and Lloyd, Journal of Solid State Chemistry 1, 478, 1970; COD 1528513). The relaxed volume is 0.2% smaller. In the measured cell, the relaxed fractional coordinates put every atom within 0.19 Å of its measured place.", "Measured: density 4.08 g/cm³ (β, single crystal, X-ray density).", "Measured: volume 15.36 Å³/atom (diffraction)."], "notes_on_the_results": {"notes": ["DFT reaches this structure both by itself and after a learned potential has taken the relaxation's first steps. No distortion of lower symmetry was looked for, except any that an order of spins or orbitals brings, so the crystal may be unstable against one.", "Through its 6 O, Zr shares a face with 1 Zr, an edge with 1 Zr, and corners with 4 Zr (Zr–O–Zr 131 to 167°). That count leaves out K.", "The K₂ZrO₃ in the mixture lies 5 meV per atom below a measured form, which is in space group Pnma (COD 1527399).", "Learned potentials relaxed some other structures of this formula and put them higher, and DFT didn't calculate them. The nearest is in space group C2/m, and is estimated to lie about 85 meV per atom higher.", "The relaxed crystal is itself among the listed phases, one from the Materials Project, and the Materials Project or the COD lists a sample in its space group.", "No moments survive from a start with parallel spins.", "The band gap is direct, at the zone-boundary point k = (0, 0, 0.5). The valence bands are as high at Γ, to within 0.01 eV. Here k is in the reciprocal axes of the conventional cell."]}, "run_times": {"relaxation_and_ground_state": ["The learned potential PET-MAD, first guess at the structure, which DFT may not use (36 atoms): 12 s on 4 vCPUs (AMD EPYC).", "r²SCAN single point (36 atoms, 24 k-points, spin-polarised): 17 s on 16 vCPUs (AMD EPYC).", "r²SCAN single point, 2 runs (36 atoms): 30 s (24 k-points, spin-polarised) and 77 s (80 k-points) on 4 vCPUs (Intel Xeon).", "r²SCAN relaxation, 2 runs (36 atoms, 5 steps): 32 s (24 k-points) and 43 s (12 k-points) on 4 vCPUs (Intel Xeon).", "r²SCAN single point with band energies (36 atoms, 24 k-points, bands at 58 k-points): 25 s on 16 vCPUs (AMD EPYC).", "r²SCAN single point with band energies (36 atoms, 24 k-points, bands at 26 k-points): 3 s on one H100 GPU.", "Together these used 24 vCPU-minutes and 3 s of an H100."]}}